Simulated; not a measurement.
{"formula": "Mo", "space_group": "Im-3m", "property": "sound speeds, the Debye temperature, and rough estimates of the thermal conductivity", "method": {"name": "Christoffel's equation for sound, starting from the crystal as relaxed in r²SCAN+D4", "program": "dft", "run_in": "r²SCAN+D4", "by_quantity": ["Debye temperature, longitudinal speed of sound, transverse speed of sound: r²SCAN+D4, from the elastic constants"], "in_general": "The elastic constants, from strained cells in the ground state's own method, give the speeds and the Debye temperature. Cahill's model gives the conductivity of a glass, and Slack's formula a rough one for the crystal, with no scattering calculated and the anharmonicity guessed from Poisson's ratio. In our test on 51 measured crystals, with r²SCAN's elastic constants, Slack's was typically off by a factor of 2.6, either way. The ground state's own program gives the stresses. Our own scripts fit the elastic constants to them, and apply the published formulas."}, "structure": {"cell": {"a": 3.144}, "sites": [["Mo", "2a", 0, 0, 0]], "relaxed_in": "r²SCAN+D4", "starting_structure": "a measured one from the Crystallography Open Database"}, "values": {"longitudinal_sound_speed_of_a_polycrystal_in_km/s": 6.63, "shear_sound_speed_of_a_polycrystal_in_km/s": 3.55, "Debye_mean_of_the_sound_speeds_in_km/s": 3.95, "highest_sound_speed_in_any_direction_in_km/s": 7.0, "lowest_sound_speed_in_any_direction_in_km/s": 3.25, "acoustic_impedance_of_a_polycrystal_in_MRayl": 68.0, "Debye_temperature_from_the_elastic_constants_in_K": 471, "least_lattice_thermal_conductivity_at_300_K_by_Cahill's_model_in_W/(m_K)": 1.04, "lattice_thermal_conductivity_at_300_K_by_Slack's_formula_in_W/(m_K)": null}, "notes_on_the_results": {"notes": ["Sound, from the elastic constants by the DFT code's r²SCAN+D4: in a polycrystal 6.63 km/s lengthwise and 3.55 in shear, from a bulk modulus of 278 GPa, a shear modulus of 129 GPa and a density of 10.25 g/cm³. Its acoustic impedance is 68.0 MRayl.", "The three waves' speeds in km/s are 7.00, 3.25 and 3.25 along a. Over all directions they range from 3.25 to 7.00.", "Debye temperature: 471 K, from a mean speed of 3.95 km/s, which is over the single crystal's directions and weights the slowest waves most.", "Cahill's model gives 1.04 W/(m K) at 300 K for the conductivity that its lattice would have as a glass, which is roughly the least that it could have.", "In r²SCAN+D4 it is a metal, whose electrons carry and scatter heat, so Slack's estimate is left out.", "A scan of these strained cells with the program dftd4 found no sharp step in D4."]}, "run_times": {"this_calculation": ["r²SCAN+D4 relaxation in a fixed cell for the elastic constants, 2 runs (1 atom, 30×30×30 k-mesh, 1 step): 9 to 12 s each on 16 vCPUs.", "r²SCAN+D4 relaxation in a fixed cell for the elastic constants (1 atom, 30×30×30 k-mesh, 1 step): 8 s on 4 vCPUs (Intel Xeon).", "dftd4, D4 dispersion coefficients under strain (1 atom): 1 s on 4 vCPUs (AMD EPYC).", "Together these used 6.2 vCPU-minutes."]}}